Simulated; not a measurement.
{"formula": "Ca2Pd2ZnGa", "space_group": "Ibam", "property": "plasma frequency and Fermi velocity", "method": {"name": "r²SCAN", "program": "The DFT code and BoltzTraP2 26.3.1", "known_error": "In our tests on 28 metals, its plasma frequencies missed the measured ones by 13% in the median and were mostly too high, most of all in the magnets Fe and FeSn, at 1.7 and 2.6 times the measured."}, "notes": ["BoltzTraP2 interpolated the bands from 2533 irreducible k-points. The sums over the Fermi surface are at 300 K, without spin–orbit coupling. The plasma frequency is Drude's, unscreened. All electrons are taken to have one mean free path λ, which isn't calculated. Correlations that make electrons heavier are left out."], "structure": {"cell": {"a": 6.023, "b": 13.905, "c": 6.056}, "sites": [["Ca", "8j", 0.2467, 0.1701, 0], ["Pd", "8j", 0.2444, 0.3978, 0], ["Zn", "4a", 0, 0, 0.25], ["Ga", "4b", 0.5, 0, 0.25]], "relaxed_in": "r²SCAN", "starting_structure": "a calculated one from the Alexandria database"}, "values": {"plasma_frequency_eV": 4.32, "rms_fermi_velocity_1e5_m_per_s": 5.57, "resistivity_times_mean_free_path_1e-16_ohm_m2": 16.5, "lowest_plasma_frequency_eV": 2.3, "highest_plasma_frequency_eV": 5.05, "resistivity_times_mean_free_path_along_best_axis_1e-16_ohm_m2": 12.4, "resistivity_times_mean_free_path_along_worst_axis_1e-16_ohm_m2": 44.6}, "ground_state": {"method": "r²SCAN", "program": "dft", "energy_above_hull_meV_per_atom": 83, "magnetic_order": "none"}, "notes_on_the_results": {"notes": ["The plasma frequency is 5.05 eV along a, 5.02 along c and 2.30 along b, with a root mean square of 4.32. On their own k-mesh, these sums have 0.49 states per eV and atom at the Fermi level.", "The resistivity times λ is 12.4 × 10⁻¹⁶ Ω m² along c, 12.7 along a and 44.6 along b, with a harmonic mean of 16.5."]}, "run_times": {"this_property": ["r²SCAN single point with band energies, 10 runs (12 atoms, 200 k-points): from 12 s (bands at 59 k-points) to 83 s (bands at 1,266 k-points) on 16 vCPUs, summing to 6.2 min.", "BoltzTraP2, band interpolation and Boltzmann transport, 5 runs (12 atoms, 6 bands): from 5 s (59 irreducible k-points) to 36 s (2,533 irreducible k-points) on 4 vCPUs (AMD EPYC), summing to 62 s.", "Together these used 1.7 vCPU-hours."]}}